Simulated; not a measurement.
{"material": "Pm-3m YAg(110) on Fm-3m Co₂FeAl(110)", "family": "joints between two conductors", "design": {"substrate": "Co2FeAl", "film": "YAg", "fit": 1}, "method": "One abrupt interface between two stoichiometric slabs in vacuum, at 0 K, with the film strained to the substrate. Indices are on the axes of each space group's standard setting. Each crystal was relaxed beforehand in r²SCAN+rVV10 in VASP. The learned potential PET-MAD ranked its faces and endings, and with D3 chose the arrangement, and but for magnetic metals and some other magnets set the film's thinning and inner displacements and each slab's far face, which DFT holds as they are. r²SCAN+rVV10 in our DFT code (PAW, 480 eV, dipole correction) relaxed up to 6 Å on each side of the interface, and the same atoms of each slab alone, for up to three pairs of endings. The values are those of the pair with the highest work of separation less the cost of its two cuts, which is the potential's less what the bare slabs gain in DFT.", "check_against_measurements": {"summary": "The works were compared with published values for 30 pairs. The 6 pairs of solid elements, whose values rest on estimated surface energies, were 0.27 J/m² off (root mean square), but the 24 of a metal on a carbide, nitride or boride, mostly measured as liquid drops and then raised by 28% (the median by which the solid metals' calculated surface energies exceed their liquids' measured surface tensions), were 1.3 J/m² too high on average, and their differences hardly beat predicting none (1.15 against 1.26 J/m²). The work functions of 41 faces, nearly all of elements, were 0.31 eV off, and 0.11 eV too low on average. Works between other compounds, and the distance, are unchecked. About a fifth of the library was added after this comparison: most of its magnets, ordered alloys and semimetals, every crystal of over 24 atoms, and those with Pr, Nd or a noble gas.", "properties": {"work of separation": {"bar": "missed, with an error in a change of 1.18 J/m², against a bar of 0.45 and 1.44 for predicting no change", "least_change_taken_as_resolved": "1.45 J/m²"}, "contact potential": {"bar": "missed, with an error in a change of 0.41 eV, against a bar of 0.30 and 0.82 for predicting no change", "least_change_taken_as_resolved": "0.45 eV"}}}, "warnings": ["Nothing tests how far the two crystals would react in time, or whether this interface could be grown. Other faces, endings or oxygen contents can give very different values."], "substrate": {"formula": "Co2FeAl", "space_group": "Fm-3m", "lattice_lengths_A": [5.644, 5.644, 5.644], "face": "(110)", "cells_in_the_ending": 1, "outer_planes_before_relaxing": "Co₂FeAl, Co₂FeAl at 2.0 Å", "on_the_relaxed_bare_face": "each element's outermost atom lies at a depth of 0.0 Å for Al, 0.1 Å for Co and 0.1 Å for Fe", "bare_work_function_eV": 4.87}, "film": {"formula": "YAg", "space_group": "Pm-3m", "lattice_lengths_A": [3.61, 3.61, 3.61], "face": "(110)", "cells_in_the_ending": 1, "outer_planes_before_relaxing": "YAg, YAg at 2.6 Å", "on_the_relaxed_bare_face": "each element's outermost atom lies at a depth of 0.0 Å for Y and 0.4 Å for Ag", "note": "The lattice lengths are the unstrained crystal's, and the bare levels the strained film's.", "bare_work_function_eV": 3.46}, "fit": "4 cells of YAg(110) on 3 of Co₂FeAl(110), with [001] along [1-1-2], in 67.6 Å² and 112 atoms; the film is strained by −4.3% and −4.3% in the plane and +4.0% along its normal", "values": {"work_of_separation_J_per_m2": 2.94, "shortest_distance_across_A": 2.52, "contact_potential_eV": -1.41}, "standard_errors": {}, "definitions": {"work_of_separation_J_per_m2": "The energy to part the interface into two relaxed slabs, with the film still strained.", "shortest_distance_across_A": "The shortest distance between an atom of the substrate and one of the film.", "contact_potential_eV": "The film's work function less the substrate's, on the bare faces that join."}, "search": ["the learned potential PET-MAD, with D3's dispersion, relaxed 32 placings, and has a work of separation of 2.98 J/m² for this one", "Co₂FeAl ends, before relaxing and in one cell of its face, in Co₂FeAl, Co₂FeAl at 2.0 Å", "YAg ends, before relaxing and in one cell of its face, in YAg, YAg at 2.6 Å", "the potential has no spin, and was given Ni in place of Co and Cr in place of Fe", "in the search, ferromagnetic Co₂FeAl kept its bulk's structure throughout"], "other_endings": [], "bonding": "shortest distance across 2.52 Å (Y–Co, the film's atom first); contacts within 1.17 times their covalent radii and 0.7 Å of both atoms' shortest: Y–Co 8.9 per nm² at 2.52–3.26 Å, Ag–Co 5.9 per nm² at 2.59–2.67 Å, Ag–Fe 5.9 per nm² at 2.80–3.02 Å, Ag–Al 4.4 per nm² at 2.89–3.04 Å, Y–Fe 3.0 per nm² at 2.93–3.06 Å, Y–Al 4.4 per nm² at 2.93–3.21 Å", "structure": {"cell_A": [[3.991, 5.644, 0.0], [-7.981, 5.644, 0.0], [0.0, 0.0, 38.4]], "symbols": "Co Co Fe Al Co Co Fe Al Co Co Fe Al Co Co Fe Al Co Co Fe Al Co Co Fe Al Co Co Fe Al Co Co Fe Al Co Co Fe Al Co Co Fe Al Co Co Fe Al Co Co Fe Al Co Co Fe Al Co Co Fe Al Co Co Fe Al Co Co Fe Al Co Co Fe Al Co Co Fe Al Y Ag Y Ag Y Ag Y Ag Y Ag Y Ag Y Ag Y Ag Y Ag Y Ag Y Ag Y Ag Y Ag Y Ag Y Ag Y Ag Y Ag Y Ag Y Ag Y Ag", "substrate_atoms": 72, "positions_from_the_learned_potential_A": [[-3.99, 9.88, 7.6], [-3.99, 7.05, 7.6], [-2.0, 8.47, 7.6], [-2.0, 5.64, 7.6], [-2.0, 7.05, 9.6], [-2.0, 9.88, 9.6], [-3.99, 5.64, 9.6], [-3.99, 8.47, 9.6], [-3.99, 9.88, 11.59], [-3.99, 7.05, 11.59], [-2.0, 8.47, 11.59], [-2.0, 5.64, 11.59], [-2.0, 7.05, 13.59], [-2.0, 9.88, 13.59], [-3.99, 5.64, 13.59], [-3.99, 8.47, 13.59], [-3.99, 9.88, 15.58], [-3.99, 7.05, 15.58], [-2.0, 8.47, 15.58], [-2.0, 5.64, 15.58], [-2.0, 7.05, 17.58], [-2.0, 9.88, 17.58], [-3.99, 5.64, 17.58], [-3.99, 8.47, 17.58], [-0.0, 4.23, 7.6], [-0.0, 1.41, 7.6], [2.0, 2.82, 7.6], [-5.99, 5.64, 7.6], [-5.99, 7.05, 9.6], [2.0, 4.23, 9.6], [0.0, 0.0, 9.6], [-0.0, 2.82, 9.6], [0.0, 4.23, 11.59], [-0.0, 1.41, 11.59], [-5.99, 8.47, 11.59], [-5.99, 5.64, 11.59], [-5.99, 7.05, 13.59], [2.0, 4.23, 13.59], [0.0, 0.0, 13.59], [-0.0, 2.82, 13.59], [0.0, 4.23, 15.58], [-0.0, 1.41, 15.58], [2.0, 2.82, 15.58], [-5.99, 5.64, 15.58], [-5.99, 7.05, 17.58], [2.0, 4.23, 17.58], [0.0, 0.0, 17.58], [-0.0, 2.82, 17.58], [-3.99, 4.23, 7.6], [0.0, 7.05, 7.6], [-2.0, 2.82, 7.6], [2.0, 5.64, 7.6], [2.0, 7.05, 9.6], [-2.0, 4.23, 9.6], [-0.0, 5.64, 9.6], [-0.0, 8.47, 9.6], [-3.99, 4.23, 11.59], [0.0, 7.05, 11.59], [-2.0, 2.82, 11.59], [2.0, 5.64, 11.59], [2.0, 7.05, 13.59], [-2.0, 4.23, 13.59], [-0.0, 5.64, 13.59], [0.0, 8.47, 13.59], [-3.99, 4.23, 15.58], [0.0, 7.05, 15.58], [-2.0, 2.82, 15.58], [2.0, 5.64, 15.58], [2.0, 7.05, 17.58], [-2.0, 4.23, 17.58], [-0.0, 5.64, 17.58], [-0.0, 8.47, 17.58], [0.03, 6.92, 30.8], [-0.97, 1.28, 30.41], [2.02, 5.51, 27.99], [-2.97, 2.69, 28.21], [0.03, 6.92, 25.39], [-0.97, 1.28, 25.39], [2.01, 5.52, 22.69], [-2.95, 2.7, 22.82], [-0.19, 6.97, 20.14], [-1.12, 1.07, 20.01], [-3.96, 9.74, 30.8], [-4.96, 4.1, 30.41], [-1.97, 8.33, 27.99], [-6.96, 5.51, 28.21], [-3.96, 9.74, 25.39], [-4.96, 4.1, 25.39], [-1.95, 8.34, 22.77], [-6.97, 5.51, 22.86], [-3.78, 9.74, 20.18], [-4.8, 4.3, 19.97], [-1.97, 4.1, 30.8], [1.02, 4.1, 30.41], [0.03, 2.69, 27.99], [-0.97, 5.51, 28.21], [-1.97, 4.1, 25.39], [1.03, 4.1, 25.39], [0.04, 2.68, 22.73], [-1.0, 5.48, 22.82], [-1.86, 3.95, 20.08], [1.1, 4.32, 20.03], [-5.96, 6.92, 30.8], [-2.97, 6.92, 30.41], [-3.96, 5.51, 27.99], [-4.96, 8.33, 28.21], [-5.96, 6.92, 25.39], [-2.97, 6.92, 25.39], [-3.98, 5.53, 22.65], [-4.94, 8.36, 22.81], [-6.13, 7.07, 20.08], [-3.16, 6.77, 19.98]], "relaxed_positions_A": [[-3.99, 9.88, 7.6], [-3.99, 7.05, 7.6], [-2.0, 8.47, 7.6], [-2.0, 5.64, 7.6], [-2.0, 7.05, 9.6], [-2.0, 9.88, 9.6], [-3.99, 5.64, 9.6], [-3.99, 8.47, 9.6], [-3.99, 9.88, 11.59], [-3.99, 7.05, 11.59], [-2.0, 8.47, 11.59], [-2.0, 5.64, 11.59], [-1.99, 7.07, 13.59], [-2.0, 9.87, 13.59], [-3.99, 5.64, 13.57], [-3.99, 8.47, 13.59], [-3.99, 9.88, 15.6], [-3.99, 7.03, 15.57], [-1.99, 8.47, 15.62], [-1.98, 5.68, 15.54], [-1.92, 6.95, 17.64], [-2.07, 9.96, 17.66], [-4.0, 5.64, 17.6], [-3.95, 8.37, 17.53], [0.0, 4.23, 7.6], [0.0, 1.41, 7.6], [2.0, 2.82, 7.6], [-5.99, 5.64, 7.6], [-5.99, 7.05, 9.6], [2.0, 4.23, 9.6], [0.0, 0.0, 9.6], [0.0, 2.82, 9.6], [0.0, 4.23, 11.59], [0.0, 1.41, 11.59], [-5.99, 8.47, 11.59], [-5.99, 5.64, 11.59], [-5.98, 7.06, 13.6], [2.0, 4.25, 13.59], [0.0, 0.0, 13.59], [0.0, 2.82, 13.58], [0.01, 4.22, 15.6], [0.0, 1.43, 15.61], [2.0, 2.85, 15.58], [-5.99, 5.61, 15.55], [-5.98, 7.05, 17.42], [2.07, 4.22, 17.68], [-0.0, 0.03, 17.58], [0.01, 2.83, 17.67], [-3.99, 4.23, 7.6], [0.0, 7.05, 7.6], [-2.0, 2.82, 7.6], [2.0, 5.64, 7.6], [2.0, 7.05, 9.6], [-2.0, 4.23, 9.6], [0.0, 5.64, 9.6], [0.0, 8.47, 9.6], [-3.99, 4.23, 11.59], [0.0, 7.05, 11.59], [-2.0, 2.82, 11.59], [2.0, 5.64, 11.59], [2.0, 7.05, 13.6], [-1.99, 4.23, 13.6], [0.0, 5.65, 13.59], [0.0, 8.47, 13.59], [-3.98, 4.25, 15.59], [0.01, 7.06, 15.61], [-1.99, 2.81, 15.59], [2.01, 5.65, 15.62], [1.95, 7.09, 17.67], [-1.97, 4.3, 17.44], [0.05, 5.61, 17.54], [-0.02, 8.54, 17.58], [-0.01, 6.91, 30.74], [-1.01, 1.27, 30.36], [1.98, 5.5, 27.93], [-3.0, 2.68, 28.16], [-0.01, 6.91, 25.33], [-1.01, 1.26, 25.33], [1.97, 5.5, 22.73], [-2.98, 2.71, 22.75], [-0.19, 6.96, 20.13], [-1.11, 1.03, 20.06], [-4.0, 9.73, 30.74], [-5.0, 4.09, 30.36], [-2.01, 8.32, 27.93], [-6.99, 5.5, 28.16], [-4.0, 9.73, 25.33], [-5.0, 4.09, 25.33], [-1.99, 8.31, 22.76], [-7.01, 5.51, 22.78], [-3.85, 9.68, 20.15], [-4.85, 4.21, 20.01], [-2.01, 4.09, 30.74], [0.99, 4.09, 30.36], [-0.01, 2.68, 27.93], [-1.01, 5.5, 28.16], [-2.0, 4.09, 25.33], [0.99, 4.09, 25.33], [-0.0, 2.66, 22.66], [-1.02, 5.45, 22.76], [-1.92, 3.94, 19.97], [1.05, 4.3, 20.07], [-6.0, 6.91, 30.74], [-3.0, 6.91, 30.36], [-4.0, 5.5, 27.93], [-5.0, 8.32, 28.16], [-6.0, 6.91, 25.33], [-3.0, 6.91, 25.33], [-4.02, 5.51, 22.64], [-5.0, 8.32, 22.75], [-6.12, 7.02, 19.93], [-3.16, 6.79, 20.0]], "largest_force_eV_per_A": 0.059}, "run_times": ["structure search with the learned potential PET-MAD and D3 (112 atoms): 185 s on 16 vCPUs (AMD EPYC).", "r²SCAN+rVV10 relaxation of a slab in our DFT code, 4 runs (40 to 112 atoms): 48 to 4,012 s each on 16 vCPUs (AMD EPYC, Intel Xeon).", "r²SCAN+rVV10 single point of a slab in our DFT code (112 atoms): 1,359 s on 60 vCPUs (AMD EPYC).", "r²SCAN+rVV10 single point of a slab in our DFT code, 2 runs (40 to 72 atoms): 50 to 263 s each on 16 vCPUs (AMD EPYC, Intel Xeon)."]}